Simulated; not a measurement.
{"formula": "RbNaPuBr6", "space_group": "P-31c", "property": "magnetic ground state among collinear orders", "method": {"name": "r²SCAN+U (U = 1 eV on Pu)", "program": "dft", "known_error": "Our tests don't give its error for the magnetic order of a compound of Np or Pu, and it can choose the wrong order, or give one to a crystal that really has none."}, "notes": ["The moments are spins alone, and a site's is that within a sphere whose radius is about 0.4 of its atom's shortest bond.", "The values with spin–orbit coupling rest on a further run, with no atom moved and the spins started along c. All the others leave it out. A small change in an actinide's spin doesn't show that the coupling matters little.", "The moments on plutonium are the spins alone, without the orbital moment, which opposes the spin and is usually as large or larger. The real moments on plutonium, and their order, may be quite different, or they may vanish."], "caution": "Some of these results are doubtful; see the notes after them.", "structure": {"cell": {"a": 7.489, "c": 14.676}, "sites": [["Rb", "2b", 0, 0, 0], ["Na", "2c", "1/3", "2/3", 0.25], ["Pu", "2d", "2/3", "1/3", 0.25], ["Br", "12i", 0.0194, 0.3759, 0.6416]], "relaxed_in": "r²SCAN+U (U = 1 eV on Pu)", "starting_structure": "a calculated one from the Alexandria database"}, "values": {"magnetic_order": "ferromagnetic", "kind_of_order_is_decided_in_this_method": false, "net_moment_μB_per_formula_unit": 4.0, "magnetisation_T": 0.13, "site_moments_μB": {"Pu": 4.02, "Br": -0.04}, "with_spin_orbit": {"sizes_of_spin_moments_μB": {"Pu": 3.82}, "net_spin_moment_μB_per_formula_unit": 3.87}, "without_it_on_the_same_k_points": {"sizes_of_spin_moments_μB": {"Pu": 4.02}, "net_spin_moment_μB_per_formula_unit": 4.0}, "list_of_orders": [{"order": "spins opposed in none of the Pu–Pu pairs at 7.44 Å and all at 8.51 Å", "energy_meV_per_magnetic_atom": 0.0}, {"order": "spins opposed in none of the Pu–Pu pairs at 7.44 Å and half at 8.51 Å", "energy_meV_per_magnetic_atom": 0.0}, {"order": "parallel spins", "energy_meV_per_magnetic_atom": 0}, {"order": "spins opposed in all of the Pu–Pu pairs at 7.44 Å and all at 8.51 Å", "energy_meV_per_magnetic_atom": 0.2}]}, "ground_state": {"method": "r²SCAN+U", "program": "dft", "energy_above_hull_meV_per_atom": 14}, "notes_on_the_results": {"notes": ["By their coarse meshes of k-points, the list's energies can be several meV off.", "The magnetic order is undecided, since the lowest states are too close to rank with confidence. One of them has opposed spins and no net moment, and the values are for another. The spins lie 7.4 Å or more apart and hardly couple, so they would be paramagnetic at all but the lowest temperatures.", "This is the lowest state found from nine collinear starts. The list's distances and energies, per Pu, are from rougher runs with fewer k-points, on the structure relaxed from parallel spins. With the full k-points, and relaxed only where that promised a gain, the best other state lies within 0.1 meV per Pu of it. In the rougher runs, an opposed order at +0.3 meV per Pu has a gap in r²SCAN+U that is 0.12 eV wider than parallel spins'. The list leaves out further states, from +0.2 up.", "An order of the f orbitals strains the crystal by up to 1.3% and shifts atoms by up to 0.06 Å, which is averaged out in the structure that is given.", "The electrons with a U may settle in several states, and this is the lowest that a search found in this cell. The orbitals with a U have less symmetry than the starting structure, and the atoms were free to follow. An order of f orbitals can distort a crystal far more here than it really does. A run that starts from free atoms' orbitals, with high parallel spins, ends instead in another insulating state. That lies 26 meV per atom above the lowest state that a search of the orbitals finds, with both on a starting guess that a learned potential had relaxed and DFT hadn't."]}}